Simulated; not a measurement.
{"formula": "Na4Al3Ge3O12I", "space_group": "P-43n", "property": "relaxed structure and formation energy", "method": {"name": "r²SCAN", "program": "dft", "known_error": "On oxides and halides in our tests, it missed measured formation enthalpies by 0.07 eV per atom and volumes by 1% on average. Its competing phases and elements may have used any of our builds. Put on one zero, their energies agreed within 0.13 meV per atom in nine of ten, but about one magnetic run in fifty ended in another state."}, "notes": ["A learned potential took the relaxation's first steps, and DFT finished it. No distortion of lower symmetry was looked for, except any that an order of spins or orbitals brings, so the crystal may be unstable against one.", "The values with spin–orbit coupling rest on a further run, with no atom moved. All the others leave it out.", "The hull is built from a list of measured and predicted phases of these elements, in the same method. Most of those were relaxed by a learned potential and then loosely by DFT, which in a few left the potential's cell as it was.", "Our list of phases has no other structure of this formula, so none was compared.", "The gap in r²SCAN is typically 20 to 30% too narrow, by our tests.", "With spin–orbit coupling a gap in r²SCAN is usually too narrow, so it needn't be nearer the real one than the gap without."], "caution": "Some of these results are doubtful; see the notes after them.", "structure": {"cell": {"a": 9.174}, "sites": [["Na", "8e", 0.193, 0.193, 0.193], ["Al", "6c", 0.25, 0.5, 0], ["Ge", "6d", 0.25, 0, 0.5], ["O", "24i", 0.0641, 0.3542, 0.6464], ["I", "2a", 0, 0, 0]], "relaxed_in": "r²SCAN", "before_relaxation": {"source": "a measured one from the Crystallography Open Database", "space_group": "P-43n", "cell": {"a": 9.175}, "sites": [["Na", "8e", 0.1933, 0.1933, 0.1933], ["Al", "6c", 0.25, 0.5, 0], ["Ge", "6d", 0.25, 0, 0.5], ["O", "24i", 0.0614, 0.354, 0.647], ["I", "2a", 0, 0, 0]]}}, "values": {"formation_energy_eV_per_atom": -2.372, "energy_above_hull_meV_per_atom": 0, "cohesive_energy_eV_per_atom": 5.07, "band_gap_eV": 4.15, "gap_is_direct": true, "least_direct_gap_eV": 4.15, "density_g_per_cm3": 3.05, "volume_Å3_per_atom": 16.79, "magnetic_order": "none", "formation_energy_with_spin_orbit_eV_per_atom": -2.37, "band_gap_with_spin_orbit_eV": 3.89, "least_direct_gap_with_spin_orbit_eV": 3.89, "dimensions_of_bonding": 3, "is_polar": false, "nearest_neighbours_Å": {"Ge–O": 1.74, "Al–O": 1.75, "Na–O": 2.31, "Na–I": 3.07}, "neighbours": {"Na": "6 O (3 at 2.31 and 3 at 3.15 Å) and 1 I at 3.07 Å", "Al": "4 O at 1.75 Å [AlO₄ tetrahedron, angles 107 to 114°]", "Ge": "4 O at 1.74 Å [GeO₄ tetrahedron, angles 107 to 114°]", "O": "1 Ge at 1.74 Å, 1 Al at 1.75 Å (Ge–O–Al 136°) and 2 Na at 2.31 and 3.15 Å", "I": "4 Na at 3.07 Å"}, "shortest_distances_of_other_pairs_Å": {"Al–Ge": 3.24, "Na–Al": 3.37, "Na–Ge": 3.37}, "lowest_mixture_of_other_formulas": [{"formula": "NaAlGeO4", "space_group": "P2_1/c", "share_of_atoms": 0.913, "formation_energy_eV_per_atom": -2.438, "structure_is_from": "the Materials Project"}, {"formula": "NaI", "space_group": "Fm-3m", "share_of_atoms": 0.087, "formation_energy_eV_per_atom": -1.484, "structure_is_from": "the Materials Project"}], "energy_above_that_mixture_meV_per_atom": -17}, "measured": ["Measured at an unlisted temperature: a = 9.175 Å (Acta Crystallographica C 45, 843, 1989; COD 2020241). The relaxed volume is the same. In the measured cell, the relaxed fractional coordinates put every atom within 0.03 Å of its measured place.", "Measured: volume 16.79 Å³/atom (diffraction)."], "notes_on_the_results": {"notes": ["Through its 6 O and 1 I, Na shares edges with 3 Al and 3 Ge, and corners with 9 Na. Through its 4 O, Al shares edges with 4 Na, and corners with 4 Ge. Through its 4 O, Ge shares edges with 4 Na, and corners with 4 Al.", "The formation energy is relative to bcc Na, fcc Al, diamond Ge, O₂ molecules and solid I₂.", "The relaxed crystal is itself among the listed phases, one from the Materials Project, and the Materials Project or the COD lists a sample in its space group.", "No moments survive from a start with parallel spins.", "The band gap is direct, at Γ.", "Its band edges weren't searched for again with spin–orbit coupling, so its gap with that may be too wide."]}, "run_times": {"relaxation_and_ground_state": ["The learned potential PET-MAD, first guess at the structure, which DFT may not use (46 atoms): 17 s on 4 vCPUs (AMD EPYC).", "r²SCAN single point, 2 runs (46 atoms): 14 s (54 k-points) and 16 s (3×3×3 k-mesh, spin-polarised) on 16 vCPUs (AMD EPYC).", "r²SCAN single point (46 atoms, 3×3×3 k-mesh): 29 s on 4 vCPUs (AMD EPYC).", "r²SCAN relaxation (46 atoms, 3×3×3 k-mesh, 5 steps): 17 s on 16 vCPUs (AMD EPYC).", "r²SCAN single point with band energies, 2 runs (46 atoms, 3×3×3 k-mesh): 11 s (bands at 3 k-points) and 27 s (bands at 26 k-points) on 16 vCPUs (AMD EPYC).", "r²SCAN+SOC single point with band energies (46 atoms, 3×3×3 k-mesh, bands at 8 k-points): 40 s on 16 vCPUs (AMD EPYC).", "Together these used 36 vCPU-minutes."]}}